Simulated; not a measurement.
{"material": "amorphous SiO₂/largely crystalline HfO₂ with an oxide layer of 75% Lu and 25% Ti", "family": "dipole layers between amorphous silica and largely crystalline hafnia", "design": {"dopant": "Lu", "codopant": "Ti", "share": 25}, "added_cations_1e14_per_cm2": {"Lu": 5.44, "Ti": 1.81}, "method": "Learned potentials made this structure. NEP89 quenched the two films, and PET-MAD relaxed them, and then, with every mass set to 25 u, melted the middle of the stack at 5000 K, held it at 3200 K for 4.5 ps, cooled it to 1400 K in 9 ps and then to 100 K, and relaxed it. r²SCAN at 500 eV (PAW, Γ point, dipole correction) then relaxed it for up to 12 steps, towards 0.12 eV/Å. Atoms tagged 0 stayed where the potentials put them, and those tagged 2 moved as one body. The undoped stacks' and crystalline oxides' values were calculated beforehand in the DFT code, with the same PAW files. A threshold shift is the vacuum step of a blank, which is the same stack with a layer of HfO₂, less this stack's.", "check_against_measurements": "This method missed its check: for six elements, differences between mean shifts were 0.32 V off, where 0.25 was allowed and predicting no change gives 0.44. That supports a large change's direction, and not its size. The other quantities are unchecked. No measured shift was compared for Lu. Measured with Ti alone, in other stacks: about +0.25 V for 1 nm of its oxide (Maeng et al., Applied Physics Letters 96, 082905, 2010).", "limits": "There is no silicon channel, gate metal or fixed charge, and the layer was put at the interface by hand. The potentials have no explicit long-range electrostatics. PET-MAD's energies favour large dipoles more than r²SCAN's do, so it probably exaggerates differences between layers. The slab's free faces can set its gap. The melt's height is fixed by an assumed volume for each oxide, which the added thickness mostly repeats.", "note": "This is one small glass. Its step scatters from glass to glass by 0.6 to 1.2 V, depending on the layer, so only the mean of many is a prediction. A state's shares are as the DFT code divides it among the atoms, and another division would give other shares.", "zero_of_the_shifts": "The blank only adds HfO₂ to HfO₂, which should shift nothing, yet its vacuum step lies 0.26 ± 0.05 V from that of the stack with no layer, for an unknown cause. So the zero of these shifts is unsure by about that much, and those from the blank were mostly more negative than the measured ones. This layer's mean shift is negative from the blank and positive from the stack with no layer, so the calculation doesn't show which way it moves a threshold.", "threshold_shift_of_all_cells_V": {"mean": -0.221, "standard_error": 0.071, "cells": 128, "mean_from_the_stack_with_no_layer": 0.044}, "r2SCAN": {"vacuum_step_hafnia_less_silica_eV": -1.654, "slab_gap_eV": 3.761, "highest_filled_state_shares": {"Si": 0.03, "O": 0.89, "Hf": 0.0, "Ti": 0.0, "Lu": 0.08}, "lowest_empty_state_shares": {"Si": 0.0, "O": 0.24, "Hf": 0.11, "Ti": 0.63, "Lu": 0.01}, "threshold_shift_V": 0.693, "largest_force_left_eV_per_angstrom": 0.082, "dopants": {"Lu": {"effective_coordination_number": 4.93, "oxygen_bond_angstrom": 2.182, "share_of_its_oxygens_on_Si": 0.37, "share_of_its_oxygens_on_Hf": 0.7}, "Ti": {"effective_coordination_number": 3.86, "oxygen_bond_angstrom": 1.824, "share_of_its_oxygens_on_Si": 0.0, "share_of_its_oxygens_on_Hf": 0.71}}, "Si_O_Si_bridges": 42, "oxygens_on_one_Si": 12, "O_O_bonds": 0}, "structure_from_the_learned_potentials": {"cell_angstrom": [10.5, 10.5, 29.0], "elements": "Si O Si O O Si Si O Si O O O O Si O Si O O O O Si O Si O O Si Si Si O O O O Si O O Si O O O Si O O O Si O Si O O O O O O O Si Si O O O O O O O Si Si Si O Si O O Si O O Hf Hf Hf Hf Hf O O O Hf Hf O Hf Hf O O O O O O Hf O O O O O O Hf Hf O Hf O O O O O O Hf O O O Hf O Hf O Hf Hf O O O O O Hf O Hf O O O O O Hf Hf O Hf Hf O O O O O O O O O O O O O Ti Lu O O O O O O Lu Lu Lu O Ti Lu Lu O", "tags": "111100101001000000000101111000010101001010100010101100110001111111110011222122222111221121121212111112121112121222121121221212121221122121112122111111111111111111111", "positions_angstrom": [[7.094, 4.798, 9.109], [4.336, 3.517, 11.963], [1.34, 1.433, 11.483], [6.906, 10.319, 15.456], [0.617, 8.298, 5.752], [5.634, 7.336, 8.433], [5.702, 4.374, 11.758], [6.863, 6.361, 8.882], [7.673, 9.469, 14.284], [8.092, 10.269, 7.828], [0.619, 5.64, 5.888], [4.808, 7.663, 9.727], [3.835, 1.949, 5.262], [0.667, 4.243, 6.718], [4.625, 6.351, 7.607], [8.202, 0.136, 6.234], [4.425, 3.103, 7.503], [7.179, 9.641, 5.422], [0.771, 4.534, 8.316], [8.822, 2.155, 8.462], [4.677, 1.736, 8.342], [5.878, 4.325, 10.112], [8.435, 2.931, 7.096], [2.853, 9.442, 9.625], [7.047, 3.729, 12.446], [2.19, 6.846, 11.768], [4.209, 1.993, 11.411], [1.352, 7.004, 6.348], [7.817, 1.752, 6.111], [5.42, 7.312, 5.26], [9.778, 3.491, 6.396], [6.989, 2.408, 17.786], [3.579, 0.453, 5.905], [1.002, 2.967, 11.676], [2.006, 3.444, 6.285], [4.008, 8.774, 10.539], [9.753, 10.49, 5.754], [1.272, 7.04, 7.981], [8.791, 8.828, 17.03], [5.799, 8.831, 5.827], [3.343, 8.015, 11.811], [2.869, 7.014, 5.799], [1.223, 0.946, 9.941], [7.788, 0.97, 8.877], [6.238, 1.427, 8.666], [0.658, 9.84, 6.25], [8.341, 4.745, 10.122], [2.009, 0.063, 5.695], [10.284, 6.246, 10.084], [0.725, 9.852, 7.859], [7.723, 0.385, 10.418], [5.252, 9.708, 10.975], [3.978, 0.544, 7.483], [3.627, 3.347, 6.108], [8.295, 4.18, 13.361], [0.28, 9.034, 10.237], [5.976, 8.555, 7.42], [4.214, 4.76, 5.509], [7.401, 4.099, 7.619], [9.375, 5.066, 12.423], [0.329, 0.545, 12.456], [4.02, 1.907, 9.804], [9.02, 5.931, 11.01], [1.035, 5.942, 9.149], [6.486, 0.107, 11.491], [5.568, 5.755, 12.625], [1.278, 9.909, 9.388], [8.421, 7.307, 11.518], [4.566, 9.791, 5.344], [4.319, 6.324, 6.004], [7.27, 9.966, 12.756], [2.207, 6.148, 10.274], [6.808, 4.386, 22.208], [9.395, 2.633, 23.306], [4.145, 9.635, 23.299], [6.121, 6.286, 14.444], [9.397, 9.632, 23.304], [8.248, 0.886, 23.732], [5.399, 6.134, 21.723], [2.677, 6.135, 21.919], [1.561, 4.386, 22.21], [5.424, 6.139, 19.535], [4.284, 3.576, 18.5], [2.421, 2.572, 19.402], [9.394, 6.131, 23.306], [5.439, 4.388, 23.683], [7.219, 7.93, 14.473], [9.59, 3.852, 16.946], [0.188, 7.888, 23.672], [2.936, 5.165, 16.246], [9.094, 0.349, 18.907], [1.561, 7.886, 22.203], [0.984, 6.078, 17.907], [8.247, 4.386, 23.734], [3.649, 6.348, 18.938], [0.188, 4.381, 23.68], [7.835, 5.056, 14.652], [6.5, 9.648, 18.019], [2.367, 7.727, 18.156], [0.86, 4.395, 16.512], [1.147, 2.873, 14.876], [6.81, 7.88, 22.204], [8.775, 5.898, 18.631], [2.674, 2.638, 21.922], [1.414, 0.944, 20.063], [9.206, 2.929, 13.772], [1.946, 8.026, 16.177], [0.15, 2.628, 21.724], [10.324, 1.348, 14.317], [7.929, 6.132, 21.912], [6.637, 0.818, 20.106], [5.396, 2.644, 21.723], [6.812, 0.886, 22.204], [2.674, 9.636, 21.911], [0.072, 9.84, 19.632], [5.437, 0.887, 23.671], [7.972, 0.551, 17.311], [5.206, 9.899, 19.622], [8.248, 7.878, 23.732], [1.458, 4.256, 20.027], [7.924, 2.637, 21.918], [2.998, 7.889, 23.73], [1.955, 2.584, 17.45], [4.145, 2.637, 23.309], [3.769, 0.3, 16.375], [1.559, 0.885, 22.205], [3.907, 2.711, 15.428], [2.998, 0.884, 23.73], [1.394, 0.3, 15.114], [0.147, 9.637, 21.719], [5.439, 7.886, 23.675], [7.904, 7.83, 18.467], [5.8, 2.548, 19.475], [2.997, 4.389, 23.74], [4.146, 6.136, 23.308], [0.0, 6.183, 19.616], [5.397, 9.631, 21.716], [1.406, 7.794, 20.023], [4.159, 1.21, 19.53], [6.47, 4.404, 19.996], [0.154, 6.131, 21.726], [4.611, 7.425, 15.156], [0.188, 0.88, 23.678], [7.921, 9.633, 21.922], [6.471, 6.487, 17.835], [2.545, 5.651, 12.831], [9.429, 8.042, 19.763], [0.903, 7.497, 12.524], [4.042, 8.905, 18.318], [2.59, 1.507, 15.928], [0.858, 4.342, 13.182], [9.318, 9.615, 14.189], [0.659, 5.578, 14.976], [5.669, 1.434, 11.891], [6.377, 7.939, 20.046], [2.915, 1.222, 12.016], [5.708, 4.823, 15.959], [9.846, 8.838, 12.002], [0.186, 9.273, 16.097], [7.698, 4.546, 17.162], [1.096, 9.457, 18.024], [4.239, 4.007, 16.6], [5.083, 9.222, 16.33], [2.571, 6.671, 14.762], [9.479, 0.885, 16.089]]}, "structure_after_r2SCAN": {"cell_angstrom": [10.5, 10.5, 29.0], "elements": "Si O Si O O Si Si O Si O O O O Si O Si O O O O Si O Si O O Si Si Si O O O O Si O O Si O O O Si O O O Si O Si O O O O O O O Si Si O O O O O O O Si Si Si O Si O O Si O O Hf Hf Hf Hf Hf O O O Hf Hf O Hf Hf O O O O O O Hf O O O O O O Hf Hf O Hf O O O O O O Hf O O O Hf O Hf O Hf Hf O O O O O Hf O Hf O O O O O Hf Hf O Hf Hf O O O O O O O O O O O O O Ti Lu O O O O O O Lu Lu Lu O Ti Lu Lu O", "tags": "111100101001000000000101111000010101001010100010101100110001111111110011222122222111221121121212111112121112121222121121221212121221122121112122111111111111111111111", "positions_angstrom": [[7.071, 4.794, 9.085], [4.305, 3.49, 11.928], [1.33, 1.356, 11.433], [6.894, 10.282, 15.338], [0.617, 8.298, 5.752], [5.634, 7.336, 8.433], [5.652, 4.36, 11.686], [6.863, 6.361, 8.882], [7.631, 9.389, 14.189], [8.092, 10.269, 7.828], [0.619, 5.64, 5.888], [4.84, 7.613, 9.756], [3.835, 1.949, 5.262], [0.667, 4.243, 6.718], [4.625, 6.351, 7.607], [8.202, 0.136, 6.234], [4.425, 3.103, 7.503], [7.179, 9.641, 5.422], [0.771, 4.534, 8.316], [8.822, 2.155, 8.462], [4.677, 1.736, 8.342], [5.842, 4.299, 10.051], [8.435, 2.931, 7.096], [2.897, 9.386, 9.522], [6.99, 3.726, 12.392], [2.238, 6.803, 11.712], [4.189, 1.959, 11.4], [1.352, 7.004, 6.348], [7.817, 1.752, 6.111], [5.42, 7.312, 5.26], [9.778, 3.491, 6.396], [6.948, 2.32, 17.593], [3.579, 0.453, 5.905], [0.942, 2.883, 11.572], [2.006, 3.444, 6.285], [4.016, 8.755, 10.491], [9.753, 10.49, 5.754], [1.272, 7.04, 7.981], [8.762, 8.716, 16.848], [5.799, 8.831, 5.827], [3.331, 8.026, 11.772], [2.869, 7.014, 5.799], [1.241, 0.859, 9.904], [7.788, 0.97, 8.877], [6.238, 1.427, 8.666], [0.658, 9.84, 6.25], [8.321, 4.711, 10.088], [2.009, 0.063, 5.695], [10.325, 6.164, 10.124], [0.725, 9.852, 7.859], [7.723, 0.393, 10.414], [5.228, 9.743, 10.87], [3.978, 0.544, 7.483], [3.627, 3.347, 6.108], [8.265, 4.106, 13.297], [0.392, 8.891, 10.213], [5.976, 8.555, 7.42], [4.214, 4.76, 5.509], [7.401, 4.099, 7.619], [9.364, 4.967, 12.376], [0.315, 0.452, 12.379], [4.006, 1.884, 9.796], [9.02, 5.861, 10.988], [1.052, 5.931, 9.135], [6.462, 0.098, 11.445], [5.531, 5.763, 12.512], [1.32, 9.834, 9.355], [8.44, 7.243, 11.505], [4.566, 9.791, 5.344], [4.319, 6.324, 6.004], [7.189, 9.875, 12.69], [2.257, 6.14, 10.213], [6.741, 4.257, 22.0], [9.328, 2.503, 23.099], [4.078, 9.506, 23.092], [6.086, 6.192, 14.346], [9.33, 9.503, 23.096], [8.181, 0.757, 23.524], [5.332, 6.004, 21.516], [2.61, 6.006, 21.711], [1.494, 4.256, 22.003], [5.401, 6.024, 19.318], [4.234, 3.445, 18.302], [2.375, 2.419, 19.201], [9.327, 6.002, 23.098], [5.372, 4.259, 23.475], [7.109, 7.882, 14.454], [9.584, 3.688, 16.801], [0.121, 7.758, 23.465], [2.919, 5.018, 16.096], [9.032, 0.242, 18.756], [1.494, 7.757, 21.995], [0.96, 5.957, 17.73], [8.18, 4.256, 23.527], [3.613, 6.234, 18.793], [0.121, 4.252, 23.473], [7.855, 5.011, 14.589], [6.478, 9.545, 17.849], [2.327, 7.609, 17.996], [0.851, 4.25, 16.37], [1.111, 2.782, 14.709], [6.743, 7.751, 21.997], [8.736, 5.795, 18.402], [2.607, 2.508, 21.715], [1.355, 0.812, 19.866], [9.085, 2.796, 13.687], [1.912, 7.926, 16.028], [0.083, 2.498, 21.517], [10.287, 1.291, 14.215], [7.862, 6.002, 21.705], [6.578, 0.706, 19.902], [5.328, 2.514, 21.515], [6.744, 0.756, 21.997], [2.607, 9.507, 21.703], [0.003, 9.717, 19.439], [5.37, 0.758, 23.464], [7.929, 0.485, 17.154], [5.162, 9.782, 19.426], [8.181, 7.749, 23.524], [1.407, 4.109, 19.818], [7.856, 2.508, 21.71], [2.931, 7.76, 23.522], [1.926, 2.408, 17.258], [4.078, 2.508, 23.101], [3.783, 0.142, 16.153], [1.492, 0.756, 21.997], [3.865, 2.577, 15.202], [2.931, 0.755, 23.522], [1.358, 0.187, 14.964], [0.08, 9.507, 21.511], [5.372, 7.757, 23.468], [7.863, 7.726, 18.265], [5.751, 2.437, 19.27], [2.93, 4.26, 23.532], [4.079, 6.007, 23.101], [-0.051, 6.054, 19.413], [5.33, 9.502, 21.508], [1.354, 7.659, 19.838], [4.107, 1.079, 19.329], [6.424, 4.283, 19.797], [0.086, 6.002, 21.518], [4.557, 7.257, 15.054], [0.121, 0.751, 23.471], [7.854, 9.504, 21.715], [6.417, 6.404, 17.604], [2.606, 5.561, 12.712], [9.378, 7.913, 19.566], [0.952, 7.388, 12.54], [4.018, 8.771, 18.121], [2.594, 1.344, 15.739], [0.878, 4.285, 13.048], [9.27, 9.486, 14.075], [0.632, 5.456, 14.863], [5.65, 1.411, 11.896], [6.343, 7.815, 19.849], [2.894, 1.182, 12.004], [5.685, 4.661, 15.764], [9.911, 8.747, 11.966], [0.159, 9.158, 15.932], [7.698, 4.439, 16.946], [1.056, 9.339, 17.859], [4.218, 3.847, 16.399], [5.102, 9.055, 16.159], [2.536, 6.564, 14.644], [9.463, 0.782, 15.964]]}, "run_times": ["melt and quench of 2 cells with the learned potential PET-MAD, 64 runs (165 atoms): 2,186 to 5,502 s each on 4 vCPUs (AMD EPYC, Intel Xeon).", "r²SCAN relaxation, 128 runs (165 atoms): 105 to 862 s each on 16 vCPUs (AMD EPYC, Intel Xeon).", "HSE06 single point, 4 runs (165 atoms): 472 to 562 s each on 16 vCPUs (AMD EPYC)."]}